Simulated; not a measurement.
{"formula": "Y8P3OS4", "space_group": "R-3m", "property": "orbital make-up of the electronic states", "method": {"name": "r²SCAN, with Löwdin's projections of the states", "program": "our DFT code", "known_error": "In our tests on 61 crystals, our DFT code and VASP agreed within 0.05 eV on a centre and 1 point on a share nine times in ten, but another choice of orbitals often changes a share by 10 to 60% of itself, and typically moves a centre by 0.1 eV, or by 0.3 for an early metal's d and 0.7 for a metal's p."}, "notes": ["Our DFT code projects the states on free atoms' orbitals, made orthogonal by Löwdin's method, and our own script averages over energy, so counts and shares are approximate.", "A shell's centre is the mean energy of the middle 80% of its filled states, over all its element's atoms, and its marks are the means around their 10% and 90% points. Its count includes its share of the bonds, so a formally empty shell has one too.", "What a shell has below the lowest energy that is counted, as in the 2s bands of N, O and F, is left out, so its count can be short.", "Energies are from the Fermi level, and states are counted down to −12 eV. A shell may have gaps between its marks, so its centre is a mean and needn't be a level. Weight in a distant band can pull a mark far out, and the centre too.", "Densities of states are of both spins, and are converged to about 5%, except beside narrow peaks and in dips. Those at the Fermi level are averaged over about 0.1 eV, so beside a steep edge they take in its tail.", "The rest of the states lies in shells that aren't named, such as most elements' outer s, or in no orbital, as between the atoms. Most metals' empty p shells aren't projected on, so their neighbours' counts and shares take in part of that weight.", "The d shell of Y is wide enough to take in part of the neighbours' states, so its weight in the filled states and at the Fermi level can be too high."], "structure": {"cell": {"a": 7.769, "c": 19.239}, "sites": [["Y", "6c", 0, 0, 0.2474], ["Y", "18h", 0.1611, 0.8389, 0.5776], ["P", "9d", 0.5, 0, 0.5], ["O", "3b", 0, 0, 0.5], ["S", "3a", 0, 0, 0], ["S", "9e", 0.5, 0, 0]], "relaxed_in": "r²SCAN", "starting_structure": "a calculated one from the Alexandria database"}, "values": {"filled_shells": {"Y 4d": {"electrons_per_atom": 1.9, "centre_eV": -3.65, "lower_mark_eV": -7.5, "upper_mark_eV": -0.4}, "P 3p": {"electrons_per_atom": 3.9, "centre_eV": -3.55, "lower_mark_eV": -4.8, "upper_mark_eV": -2.8}, "O 2p": {"electrons_per_atom": 5.0, "centre_eV": -5.4, "lower_mark_eV": -6.0, "upper_mark_eV": -4.8}, "S 3p": {"electrons_per_atom": 4.7, "centre_eV": -5.26, "lower_mark_eV": -6.2, "upper_mark_eV": -3.9}}, "states_at_the_fermi_level_per_eV_per_atom": 0.33, "mean_states_per_eV_per_atom_in_ranges_from_the_fermi_level": {"−1.5 to 0 eV": 0.2, "−0.3 to 0 eV": 0.29, "0 to 0.3 eV": 0.37, "0 to 1.5 eV": 0.49}, "shares_at_the_fermi_level_percent": {"Y 4d": 83, "S 3p": 5, "P 3p": 4, "O 2p": 1, "the rest": 7}, "states_at_the_fermi_level_per_eV_per_atom_of_its_element": {"Y 4d": 0.54, "P 3p": 0.07, "O 2p": 0.06, "S 3p": 0.071}}, "ground_state": {"method": "r²SCAN", "program": "our DFT code", "energy_above_hull_meV_per_atom": 94, "magnetic_order": "none"}, "notes_on_the_results": {"notes": ["Within 1.5 eV of the Fermi level the density of states, per eV and atom and averaged over about 0.1 eV, is highest (0.68) at the upper end of that range. Within 1.5 eV of the Fermi level it is lowest (0.067) at the lower end of that range."]}, "run_times": {"this_property": ["Our DFT code, r²SCAN single point with density of states (16 atoms, 6×6×6 k-mesh, 11×11×11 k-mesh for the density of states): 45 s on 16 vCPUs (Intel Xeon)."]}}